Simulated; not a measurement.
{"formula": "C20H12ClFO2S", "space_group": "P-1", "property": "orbital make-up of the electronic states", "method": {"name": "r²SCAN+rVV10, with Löwdin's projections of the states", "program": "our DFT code", "known_error": "In our tests on 61 crystals, our DFT code and VASP agreed within 0.05 eV on a centre and 1 point on a share nine times in ten, but another choice of orbitals often changes a share by 10 to 60% of itself, and typically moves a centre by 0.1 eV, or by 0.3 for an early metal's d and 0.7 for a metal's p."}, "notes": ["Our DFT code projects the states on free atoms' orbitals, made orthogonal by Löwdin's method, and our own script averages over energy, so counts and shares are approximate.", "A shell's centre is the mean energy of the middle 80% of its filled states, over all its element's atoms, and its marks are the means around their 10% and 90% points. Its count includes its share of the bonds, so a formally empty shell has one too.", "Energies are from the valence-band top, and states are counted down to −12 eV. A shell may have gaps between its marks, so its centre is a mean and needn't be a level. Weight in a distant band can pull a mark far out, and the centre too.", "The shares of the highest filled and the lowest empty state are means over any states that are degenerate with them. Those within 0.3 eV can differ, since a flatter band nearby can outweigh that state.", "The rest of the states lies in shells that aren't named, such as most elements' outer s, or in no orbital, as between the atoms.", "The remaining notes are on the crystal's structure and ground state.", "In a crystal of molecules, the gap in r²SCAN+rVV10 was typically 35 to 45% narrower than by G₀W₀ in our tests."], "caution": "Some of these results are doubtful; see the notes after them.", "structure": {"cell": {"a": 8.248, "b": 9.231, "c": 11.003, "alpha": 73.64, "beta": 84.69, "gamma": 72.71}, "sites": [["C", "2i", 0.0089, 0.4302, 0.2852], ["C", "2i", 0.0167, 0.9779, 0.1939], ["C", "2i", 0.0298, 0.9392, 0.715], ["C", "2i", 0.1097, 0.0509, 0.8632], ["C", "2i", 0.1116, 0.2914, 0.2647], ["C", "2i", 0.1154, 0.5287, 0.6191], ["C", "2i", 0.1244, 0.6347, 0.5008], ["C", "2i", 0.1459, 0.4954, 0.1053], ["C", "2i", 0.2009, 0.3307, 0.1473], ["C", "2i", 0.1984, 0.8867, 0.6781], ["C", "2i", 0.2048, 0.5825, 0.9959], ["C", "2i", 0.2299, 0.3776, 0.6452], ["C", "2i", 0.245, 0.591, 0.4117], ["C", "2i", 0.2787, 0.9975, 0.8285], ["C", "2i", 0.32, 0.2465, 0.0749], ["C", "2i", 0.3235, 0.916, 0.7359], ["C", "2i", 0.3262, 0.4985, 0.9258], ["C", "2i", 0.3557, 0.4404, 0.4418], ["C", "2i", 0.3513, 0.3318, 0.5571], ["C", "2i", 0.3809, 0.334, 0.9663], ["H", "2i", 0.0349, 0.7511, 0.4762], ["H", "2i", 0.0764, 0.1165, 0.9339], ["H", "2i", 0.1495, 0.9372, 0.1688], ["H", "2i", 0.161, 0.7099, 0.9662], ["H", "2i", 0.224, 0.2951, 0.736], ["H", "2i", 0.2532, 0.6714, 0.32], ["H", "2i", 0.2323, 0.8238, 0.6055], ["H", "2i", 0.3757, 0.0226, 0.8722], ["H", "2i", 0.3644, 0.1195, 0.1039], ["H", "2i", 0.3797, 0.5596, 0.8403], ["H", "2i", 0.4426, 0.216, 0.5781], ["H", "2i", 0.4553, 0.878, 0.7076], ["O", "2i", 0.0287, 0.5549, 0.1876], ["O", "2i", 0.2989, -0.0034, 0.3284], ["S", "2i", 0.1318, 0.0974, 0.3613], ["Cl", "2i", 0.4639, 0.7653, 0.1236], ["F", "2i", 0.4733, 0.3979, 0.355]], "relaxed_in": "r²SCAN+rVV10", "starting_structure": "a measured one from the Crystallography Open Database"}, "values": {"filled_shells": {"C 2p": {"electrons_per_atom": 2.8, "centre_eV": -5.28, "lower_mark_eV": -10.0, "upper_mark_eV": -1.4}, "H 1s": {"electrons_per_atom": 0.7, "centre_eV": -6.34, "lower_mark_eV": -10.3, "upper_mark_eV": -3.6}, "O 2p": {"electrons_per_atom": 4.4, "centre_eV": -4.51, "lower_mark_eV": -8.5, "upper_mark_eV": -1.3}, "S 3p": {"electrons_per_atom": 2.7, "centre_eV": -5.61, "lower_mark_eV": -9.2, "upper_mark_eV": -1.3}, "Cl 3p": {"electrons_per_atom": 5.1, "centre_eV": -3.69, "lower_mark_eV": -7.0, "upper_mark_eV": -1.9}, "F 2p": {"electrons_per_atom": 5.3, "centre_eV": -6.39, "lower_mark_eV": -9.6, "upper_mark_eV": -3.6}}, "shares_within_0.3_eV_of_the_valence_band_top_percent": {"C 2p": 87, "O 2p": 4, "S 3p": 3, "F 2p": 3, "Cl 3p": 1, "the rest": 2}, "shares_within_0.3_eV_of_the_conduction_band_bottom_percent": {"C 2p": 86, "O 2p": 5, "S 3p": 2, "F 2p": 1, "the rest": 6}, "shares_of_the_highest_filled_state_percent": {"C 2p": 88, "O 2p": 3, "F 2p": 3, "S 3p": 2, "Cl 3p": 2, "the rest": 2}, "shares_of_the_lowest_empty_state_percent": {"C 2p": 84, "O 2p": 5, "S 3p": 3, "F 2p": 1, "the rest": 6}}, "ground_state": {"method": "r²SCAN+rVV10", "program": "our DFT code", "energy_above_hull_meV_per_atom": 268, "magnetic_order": "none"}, "notes_on_the_results": {"notes": ["What a shell has below the lowest energy that is counted, as in the 2s bands of N, O and F, is left out, so its count can be short. That limit may run through a band here, so the marks and centres of H 1s may depend on it.", "The remaining notes are on the crystal's structure and ground state.", "Its volume ends 5% smaller than in the measured structure from which it began. The calculation leaves out thermal and zero-point expansion."]}, "run_times": {"this_property": ["Our DFT code, r²SCAN+rVV10 single point with density of states (74 atoms, 36 k-points, 294-point k-mesh for the density of states): 6.6 min on 16 vCPUs (Intel Xeon)."]}}